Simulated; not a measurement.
{"formula": "Ga2GeTe", "space_group": "I-42d", "property": "orbital make-up of the electronic states", "method": {"name": "r²SCAN+rVV10, with Löwdin's projections of the states", "program": "our DFT code", "known_error": "In our tests on 61 crystals, our DFT code and VASP agreed within 0.05 eV on a centre and 1 point on a share nine times in ten, but another choice of orbitals often changes a share by 10 to 60% of itself, and typically moves a centre by 0.1 eV, or by 0.3 for an early metal's d and 0.7 for a metal's p."}, "notes": ["Our DFT code projects the states on free atoms' orbitals, made orthogonal by Löwdin's method, and our own script averages over energy, so counts and shares are approximate.", "A shell's centre is the mean energy of the middle 80% of its filled states, over all its element's atoms, and its marks are the means around their 10% and 90% points. Its count includes its share of the bonds, so a formally empty shell has one too.", "Energies are from the valence-band top, and states are counted down to −17 eV. A shell may have gaps between its marks, so its centre is a mean and needn't be a level. Weight in a distant band can pull a mark far out, and the centre too.", "The shares of the highest filled and the lowest empty state are means over any states that are degenerate with them. Those within 0.3 eV can differ, since a flatter band nearby can outweigh that state.", "The rest of the states lies in shells that aren't named, such as most elements' outer s, or in no orbital, as between the atoms.", "These states are calculated without spin–orbit coupling, which would split Te 5p.", "The remaining notes are on the crystal's structure and ground state.", "Without spin–orbit coupling, a narrow gap in r²SCAN+rVV10 of a compound of Sb, Te, Hg or Tl can be too wide as well as too narrow.", "With spin–orbit coupling a gap in r²SCAN+rVV10 is usually too narrow, so it needn't be nearer the real one than the gap without."], "values": {"filled_shells": {"Ga 4s": {"electrons_per_atom": 1.1, "centre_eV": -6.64, "lower_mark_eV": -10.8, "upper_mark_eV": -2.8}, "Ga 4p": {"electrons_per_atom": 1.9, "centre_eV": null, "lower_mark_eV": null, "upper_mark_eV": -1.1}, "Ge 4s": {"electrons_per_atom": 1.2, "centre_eV": -8.74, "lower_mark_eV": -10.2, "upper_mark_eV": -4.5}, "Ge 4p": {"electrons_per_atom": 2.9, "centre_eV": -2.8, "lower_mark_eV": -6.7, "upper_mark_eV": -0.8}, "Te 5s": {"electrons_per_atom": 1.6, "centre_eV": -11.88, "lower_mark_eV": -12.6, "upper_mark_eV": -8.0}, "Te 5p": {"electrons_per_atom": 4.1, "centre_eV": -3.39, "lower_mark_eV": -6.4, "upper_mark_eV": -1.3}}, "shares_within_0.3_eV_of_the_valence_band_top_percent": {"Ge 4p": 40, "Te 5p": 36, "Ga 4p": 20, "Ga 4s": 2, "the rest": 2}, "shares_within_0.3_eV_of_the_conduction_band_bottom_percent": {"Ga 4s": 33, "Ga 4p": 28, "Te 5s": 12, "Ge 4s": 11, "Ge 4p": 9, "Te 5p": 4, "the rest": 3}, "shares_of_the_highest_filled_state_percent": {"Ge 4p": 41, "Te 5p": 40, "Ga 4p": 15, "Ga 4s": 3, "the rest": 2}, "shares_of_the_lowest_empty_state_percent": {"Ga 4s": 54, "Ge 4s": 22, "Te 5s": 16, "Ga 4p": 7, "the rest": 1}}, "structure": {"cell": {"a": 5.934, "c": 11.883}, "sites": [["Ga", "8d", 0.2056, 0.25, 0.125], ["Ge", "4a", 0, 0, 0], ["Te", "4b", 0, 0, 0.5]], "relaxed_in": "r²SCAN+rVV10", "starting_structure": "a calculated one from the Alexandria database"}, "ground_state": {"method": "r²SCAN+rVV10", "program": "our DFT code", "energy_above_hull_meV_per_atom": 0, "magnetic_order": "none"}, "notes_on_the_results": {"notes": ["Part of Ga 4p lies far down, among the s bands, which pull its lower mark down to −10.7 eV, and can pull its centre too, which comes out at −4.02 eV, so neither is given as a value."]}, "run_times": {"this_property": ["Our DFT code, r²SCAN+rVV10 single point with density of states (8 atoms, 6×6×6 k-mesh, 11×11×11 k-mesh for the density of states): 22 s on 16 vCPUs (AMD EPYC)."]}}